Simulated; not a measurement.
{"formula": "CsMnScS3", "space_group": "Cmcm", "property": "effective masses", "method": {"name": "r²SCAN+rVV10 without spin–orbit coupling or phonons, as the bare bands' conductivity masses, averaged over each edge's carriers at 300 K", "program": "The DFT code and BoltzTraP2 26.3.1", "known_error": "We have no test on magnets or on bands as narrow as its holes', whose masses depend strongly on the functional, and whose real carriers often hop as small polarons."}, "notes": ["A carrier's mass is the harmonic mean over directions.", "The distance to the next band is the least at one k-point, among the states within 0.1 eV of the edge.", "The masses are averaged over magnetic domains.", "The moments are held in their order, which a real crystal may have lost at 300 K. Another order, even of nearly the same energy, can halve or double a heavy mass.", "Values are capped at 50 mₑ. A heavier mass is only rough, and the interpolation's noise can make it far too light.", "The remaining notes are on the crystal's structure and ground state.", "Without a U, the gap in r²SCAN+rVV10 of a compound with moments on an open d shell can be several times too narrow.", "r²SCAN+rVV10 can choose the wrong magnetic order, or give one to a crystal that really has none."], "values": {"electron_mass_mₑ": 1.5, "electron_masses_by_direction_mₑ": {"along c": 0.74, "along a": 1.5, "along b": "over 50"}, "electron_density_of_states_mass_mₑ": 3.2, "effective_density_of_conduction_states_at_300_K_per_cm3": 1.4e+20, "distance_to_the_next_conduction_band_of_its_spin_eV": 0.14, "hole_mass_mₑ": 4.3, "hole_masses_by_direction_mₑ": {"along c": 3.0, "along b": 5.6, "along a": 5.6}, "hole_density_of_states_mass_mₑ": 7.3, "effective_density_of_valence_states_at_300_K_per_cm3": 5e+20, "distance_to_the_next_valence_band_of_its_spin_eV": 0.0}, "structure": {"cell": {"a": 3.849, "b": 15.323, "c": 10.172}, "sites": [["Cs", "4c", 0, 0.2614, 0.25], ["Mn", "4c", 0, 0.5403, 0.25], ["Sc", "4a", 0, 0, 0], ["S", "4c", 0, 0.9504, 0.25], ["S", "8f", 0, 0.3885, 0.548]], "relaxed_in": "r²SCAN+rVV10", "starting_structure": "a calculated one from the Alexandria database"}, "ground_state": {"method": "r²SCAN+rVV10", "program": "dft", "energy_above_hull_meV_per_atom": 15, "magnetic_order": "antiferromagnetic"}, "notes_on_the_results": {"notes": ["Electrons: 0.74 mₑ along c, 1.53 along a and 180 along b, with a harmonic mean of 1.49. Their density-of-states mass, with all bands and valleys, is 3.16 mₑ. At the edge's own wavevector, the next band of its spin lies 0.20 eV higher. Among the states within 0.1 eV of the edge, that vertical distance falls to about 0.14 eV.", "The magnetic cell is twice as large as the crystal's primitive cell. That folds the bands, so the next band can be the same one, brought from another wavevector."]}, "run_times": {"this_property": ["r²SCAN+rVV10 single point with band energies, 7 runs (24 atoms, 60 k-points, spin-polarised): from 51 s (bands at 2 k-points) to 5.0 min (bands at 258 k-points) on 16 vCPUs (Intel Xeon), summing to 18 min.", "BoltzTraP2, band interpolation and Boltzmann transport (24 atoms, 20 bands, 597 irreducible k-points): 21 s on 4 vCPUs (AMD EPYC).", "Together these used 4.9 vCPU-hours."]}}